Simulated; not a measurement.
{"formula": "Ir2Pt", "space_group": "P-3m1", "property": "relaxed structure and formation energy", "method": {"name": "r²SCAN", "program": "dft", "known_error": "On alloys and other crystals with few anions or none in our tests, it missed measured formation enthalpies by 0.05 eV per atom and volumes by 1.5% on average. Its competing phases and elements may have used any of our builds. Put on one zero, their energies agreed within 0.13 meV per atom in nine of ten, but about one magnetic run in fifty ended in another state."}, "notes": ["A learned potential took the relaxation's first steps, and DFT finished it. No distortion of lower symmetry was looked for, except any that an order of spins or orbitals brings, so the crystal may be unstable against one.", "The values with spin–orbit coupling rest on a further run, with no atom moved. All the others leave it out.", "The hull is built from a list of measured and predicted phases of these elements, in the same method. Most of those were relaxed by a learned potential and then loosely by DFT, which in a few left the potential's cell as it was.", "In our tests the cohesive energies of 22 transition metals missed by 0.4 eV per atom on average, and a compound carries its elements' errors in proportion.", "The states at the Fermi level are averaged over about 0.1 eV.", "The formation energy is relative to fcc Ir and fcc Pt.", "Our list of phases has no other structure of this formula, so none was compared."], "values": {"formation_energy_eV_per_atom": 0.047, "energy_above_hull_meV_per_atom": 47, "cohesive_energy_eV_per_atom": 6.6, "band_gap_eV": 0.0, "states_at_fermi_level_per_eV_per_atom": 1.11, "unenhanced_sommerfeld_coefficient_mJ_per_K2_per_mol_of_atoms": 2.61, "density_g_per_cm3": 22.02, "volume_Å3_per_atom": 14.57, "magnetic_order": "none", "formation_energy_with_spin_orbit_eV_per_atom": 0.048, "band_gap_with_spin_orbit_eV": 0.0, "states_at_fermi_level_with_spin_orbit_per_eV_per_atom": 1.1, "dimensions_of_bonding": 3, "is_polar": false, "nearest_neighbours_Å": {"Ir–Ir": 2.66, "Pt–Pt": 2.74}, "neighbours": {"Ir": "9 Ir (3 at 2.66 and 6 at 2.74 Å) and 3 Pt at 2.78 Å [cuboctahedron]", "Pt": "6 Pt at 2.74 Å and 6 Ir at 2.78 Å [cuboctahedron]"}, "lowest_mixture_of_other_formulas": [{"formula": "Ir", "share_of_atoms": 0.667}, {"formula": "Pt", "share_of_atoms": 0.333}], "energy_above_that_mixture_meV_per_atom": 47}, "structure": {"cell": {"a": 2.743, "c": 6.708}, "sites": [["Ir", "2d", "1/3", "2/3", 0.3403], ["Pt", "1a", 0, 0, 0]], "relaxed_in": "r²SCAN", "before_relaxation": {"source": "a calculated one from the Alexandria database", "space_group": "P-3m1", "cell": {"a": 2.761, "c": 6.773}, "sites": [["Ir", "2d", "1/3", "2/3", 0.3402], ["Pt", "1a", 0, 0, 0]]}}, "notes_on_the_results": {"notes": ["No lower state came from starting with parallel or opposed spins."]}, "run_times": {"relaxation_and_ground_state": ["The learned potential PET-MAD, first guess at the structure, which DFT may not use (3 atoms): 11 s on 4 vCPUs (Intel Xeon).", "r²SCAN single point, 18 runs: from 4 s (3 atoms, 882 k-points, spin-polarised, light settings) to 35 s (6 atoms, 486 k-points, spin-polarised, light settings) on 4 vCPUs, summing to 2.9 min.", "r²SCAN relaxation, 2 runs (3 atoms, 5 steps): 6 s (4,608 k-points) and 10 s (1,125 k-points) on 16 vCPUs.", "r²SCAN single point with band energies (3 atoms, 1,125 k-points, bands at 449 k-points): 14 s on 4 vCPUs (Intel Xeon Platinum 8259CL).", "r²SCAN single point with density of states (3 atoms, 3,087 k-points): 11 s on 4 vCPUs (AMD EPYC).", "r²SCAN+SOC single point with density of states (3 atoms, 3,087 k-points): 32 s on 4 vCPUs (Intel Xeon 6975P-C).", "Together these used 20 vCPU-minutes."]}}